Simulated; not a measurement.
{"formula": "Hf3TiO8", "space_group": "P-1", "property": "point defect", "of": {"defect": "O vacancy", "site": ["O", "2i", 0.426, 0.6567, 0.9168]}, "method": {"name": "DD-RSH-CAM supercell at one k-point, with the atoms relaxed from where r²SCAN left them after a search in PBEsol, and corrected for its size, with r²SCAN's changes of energy in a larger supercell of 192 atoms", "program": "VASP 6.6.1, with our DFT code for the band gap and the permittivities, and pydefect 0.10.1 for the correction", "known_error": "Seven anion vacancies' levels were 0.2 eV from measured ones on average; those tests had no larger supercell and no relaxation in the hybrid."}, "notes": ["An element's sites are numbered in the order in which the structure lists them.", "The remaining notes are on the crystal's structure and ground state.", "In a wide-gap oxide of Ti, V, Nb, Ta, Mo or W, the gap in r²SCAN is typically 0 to 15% below the measured edge of absorption, by our tests."], "caution": "Some of these results are doubtful; see the notes after them.", "structure": {"cell": {"a": 5.044, "b": 5.26, "c": 10.203, "alpha": 90.66, "beta": 90.83, "gamma": 99.17}, "sites": [["Hf", "2i", 0.2154, 0.2859, 0.4804], ["Hf", "2i", 0.2183, 0.2916, 0.9786], ["Hf", "2i", 0.2201, 0.794, 0.7704], ["Ti", "2i", 0.2484, 0.7938, 0.2731], ["O", "2i", 0.0391, 0.0346, 0.6243], ["O", "2i", 0.0505, 0.0217, 0.1219], ["O", "2i", 0.0613, 0.533, 0.6248], ["O", "2i", 0.0633, 0.5293, 0.1342], ["O", "2i", 0.4273, 0.6471, 0.407], ["O", "2i", 0.426, 0.6567, 0.9168], ["O", "2i", 0.4337, 0.137, 0.3383], ["O", "2i", 0.4449, 0.16, 0.8323]], "relaxed_in": "r²SCAN", "starting_structure": "an ordered model of a disordered alloy, made by putting other elements into a structure from the Materials Project or the Crystallography Open Database and relaxing it with the learned potential PET-OMat"}, "values": {"host_band_gap_eV": 5.91, "stable_charges": [2, 1, 0], "further_charges_may_be_stable": true, "transition_levels": [{"charges": "+2/+1", "above_valence_band_eV": 4.69, "below_conduction_band_eV": 1.22}, {"charges": "+1/0", "above_valence_band_eV": 4.86, "below_conduction_band_eV": 1.06}], "capture_of_a_carrier": {"charge_before": 1, "captures": "hole", "zero_phonon_line_eV": 4.69, "relaxation_energy_eV": 1.55, "mean_phonon_energy_meV": 45, "huang_rhys_factor": 34.3, "classical_barrier_to_nonradiative_capture_eV": 1.59, "emission_peak_if_radiative_eV": 3.14, "emission_width_at_300_K_eV": 0.74}}, "ground_state": {"method": "r²SCAN", "program": "our DFT code", "energy_above_hull_meV_per_atom": 27, "magnetic_order": "none"}, "notes_on_the_results": {"notes": ["Charges from +2 to 0 were calculated, in a supercell of 96 atoms whose images lie 10.5 Å apart. There, at one mean-value k-point, away from Γ, VASP relaxed 19 defect structures with PBEsol, and then, with r²SCAN, the best at each charge that the defect held. A relaxation stops, often at its first step in the second functional, once it is predicted to gain under 4 meV more in the first or 8 meV in the second, and that gain is counted. One that runs out of steps may have up to 50 meV left. The size correction (after Kumagai and Oba) uses a static permittivity of 18 to 30 by axis. Each of three sites of O had its own search through the charges. The numbers here are for the site O6, on which the defect costs least in r²SCAN, to within 0.1 eV, in mid-gap. Of the eight sites that O has, only three were calculated.", "VASP then relaxed the perfect cell and three of the defect's structures in DD-RSH-CAM, on the same lattice. The perfect cell's atoms moved by up to 0.06 Å, which gained 0.26 eV, and the defect's structures were given the same moves beforehand. The valence-band top is the perfect cell's highest level, moved by r²SCAN's step from its k-point to the true top. The gap of 5.91 eV is DD-RSH-CAM's by our DFT code on r²SCAN's structure, plus the 0.22 eV by which relaxing widened it at the cell's k-point. These values leave out spin–orbit coupling, which hardly changes the ground state's gap. DD-RSH-CAM's share of exact exchange falls from 100% at short range to 20% at long range, which is the inverse of the crystal's electronic permittivity, and is half way between at 0.3 Å. Where a band edge is made of d levels whose shell isn't full, DD-RSH-CAM's gap can be far too wide: by 1 to 3 eV in the monoxides from MnO to NiO (Liu et al., 2020, J. Phys.: Condens. Matter 32, 015502). In our tests it is 0.7 eV too wide in TiO₂, whose shell is empty, and in LiCoO₂, whose cobalt has no moment, it is 6.5 eV where HSE06 gives 4.2.", "With r²SCAN, VASP also relaxed the states that are stable or nearly so in a larger supercell, of 192 atoms whose images lie 13.4 Å apart, and corrected them likewise. That changed their energies by 0.00 eV at +2, 0.00 eV at +1 and +0.01 eV at 0. DD-RSH-CAM wasn't run in that cell, and its energies at those charges are given the same changes.", "As the Fermi level rises through the gap, the defect's charge goes from +2 to +1, then 0. (+2/+1) lies 4.69 eV above the valence-band top and 1.22 eV below the conduction-band bottom. (+1/0) lies 4.86 eV above the valence-band top and 1.06 eV below the conduction-band bottom. No negative state was found to be stable in the gap.", "Counting from the valence-band top, the study from r²SCAN's energies, in HSE06's gap of 4.6 eV, has (+2/+1) at 3.70 eV; (+1/0) at 3.98 eV. That puts (+2/+1) 0.89 eV and (+1/0) 0.61 eV below HSE06's conduction-band bottom.", "At a charge of +2, its 3 nearest Hf (at first 2.00 to 2.13 Å away) move about 0.2 Å outwards. At a charge of +1, with one unpaired electron and 72% of the atoms' spin on three Hf, its 3 nearest Hf (at first 2.00 to 2.13 Å away) move about 0.1 Å outwards. At a charge of 0, its 3 nearest Hf (at first 2.00 to 2.13 Å away) move by under 0.05 Å on average.", "The defect's own relaxation in DD-RSH-CAM gained 0.07 eV at +2, 0.03 eV at +1 and 0.11 eV at 0.", "At a charge of +1 the defect can capture a hole from the valence-band top, which frees 4.69 eV. The atoms then move, by 5.1 amu^½ Å in mass-weighted distance, and give 1.55 eV to phonons, so the emission peaks at 3.14 eV. Of that relaxation, 0.30 eV is the correction for the cell's size, mostly for the ions' polarisation beyond it. The motion and its forces are only those within the cell. By the forces that set off that motion, the phonons' mean energy is 45 meV, and so the Huang–Rhys factor is 34. That makes the band 0.62 eV wide at half its height in the cold, and 0.74 eV at 300 K. The two states' parabolas cross 1.6 eV up, which is the classical barrier to capture without light. Any error in DD-RSH-CAM's gap passes into these energies. Stiff modes rule the phonons' mean energy, so the Huang–Rhys factor is a lower bound. This hybrid's light wasn't checked against measurement.", "No run was made at a negative charge, since the search stops where PBEsol shows no level of the defect's own for more electrons, so such a state isn't ruled out.", "The levels on the other sites are only for information, and are from r²SCAN's energies in the first supercell, counted from HSE06's valence-band top. On O2 it costs 0.19 eV more in mid-gap, and has (+2/+1) at 3.50 eV; (+1/0) at 3.60 eV. On O1 it costs 0.32 eV more in mid-gap, and has (+2/+1) at 3.22 eV; (+1/0) at 3.54 eV. Another site is within 0.1 eV of the cheapest somewhere in the gap, and its donor and deepest levels may differ from the reported site's by over 0.25 eV, so the real crystal may have both sites' levels.", "The charge +1 is stable by only 0.08 eV, which is within this method's error, so it may not be stable at all."]}, "run_times": {"this_property": ["Our DFT code, r²SCAN DFPT permittivity and Born charges with their ground state (24 atoms, 40 k-points, further k-points of its own for the field's response): 98 s on 4 vCPUs (Intel Xeon 6975P-C).", "Our DFT code, RPA@r²SCAN dielectric matrix at one q-point with its ground state (24 atoms, 4 k-points, 1,115 empty bands, 150 eV screening cutoff): 55 s on 16 vCPUs (Intel Xeon).", "Our DFT code, DD-RSH-CAM single point (24 atoms, 18 k-points): 69 s on 16 vCPUs (AMD EPYC).", "Our DFT code, DD-RSH-CAM's screened stand-in single point with band energies (24 atoms, 18 k-points, bands at 7 k-points): 3.4 min on 16 vCPUs (AMD EPYC).", "Our DFT code, r²SCAN single point (24 atoms, 40 k-points): 21 s on 4 vCPUs (Intel Xeon 6975P-C).", "Our DFT code, HSE06 single point with band energies (24 atoms, 18 k-points, bands at 7 k-points): 2.8 min on 16 vCPUs (AMD EPYC).", "Our DFT code, r²SCAN single point with band energies (24 atoms, 72 k-points, bands at 4 k-points): 32 s on 4 vCPUs (Intel Xeon 6975P-C).", "Our DFT code, r²SCAN DFPT Γ-point phonons, permittivity and Born charges with their ground state (24 atoms, 40 k-points, further k-points of its own for the field's response): 3.3 min on 16 vCPUs (Intel Xeon).", "pydefect, finite-size charge corrections, 24 runs: 2 to 3 s each on 4 vCPUs, summing to 56 s.", "Its runs, timed or not, include those on the perfect crystal, and the semilocal search for the defect's structures."]}}